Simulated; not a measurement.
{"material": "amorphous Al₅₆Si₄₄ oxynitride with 44% N", "nominal_atomic_percent": {"Al": 23.24, "N": 25.74, "O": 32.76, "Si": 18.26}, "how_its_cells_were_made": "The learned potential PET-MAD-S 1.6 cooled 6 melts of about 100 atoms (starting temperature 3600 to 4200 K) at 80 to 91 K/ps, with its pressure corrected to DFT's, to 45% of their starting temperature, and then to 300 K in a few ps. VASP, in r²SCAN+rVV10 without spin, then relaxed each glass's atoms and volume at 0 K. Springs kept the hot anions from pairing. So fast a quench leaves more disorder than a real glass has, and the composition may really crystallise or unmix.", "cell": "Number 1 of 6. One cell's values scatter about the glass's.", "atoms_in_the_cell": {"Al": 24, "N": 26, "O": 33, "Si": 18}, "structure": {"method": "A learned potential's quench, last relaxed in r²SCAN+rVV10 by our DFT code.", "cubic_cell_side_angstrom": 10.294, "positions_angstrom": {"Al": [[0.04, 5.67, 4.72], [9.85, 9.61, 6.66], [6.24, 9.22, 8.4], [9.45, 5.18, 7.51], [7.62, 0.85, 6.26], [3.25, 5.83, 3.23], [5.02, 1.55, 6.98], [6.42, 4.02, 7.73], [9.01, 0.9, 1.94], [0.97, 3.59, 2.86], [3.5, 8.66, 4.9], [0.67, 1.84, 5.4], [4.19, 3.2, 2.27], [8.87, 0.24, 9.33], [4.62, 6.89, 7.61], [3.28, 1.03, 9.81], [7.79, 9.34, 4.1], [5.07, 7.7, 0.41], [2.96, 8.42, 9.12], [0.95, 1.78, 0.92], [5.77, 3.95, 4.83], [2.02, 4.65, 0.5], [6.47, 5.08, 0.92], [2.25, 0.49, 6.99]], "N": [[0.5, 8.42, 7.58], [9.58, 4.43, 3.29], [4.23, 2.44, 8.58], [1.35, 8.45, 2.24], [6.74, 7.88, 3.9], [1.53, 7.42, 9.81], [6.37, 8.69, 1.3], [2.72, 5.93, 1.51], [4.17, 4.31, 3.84], [2.13, 2.37, 4.36], [7.2, 1.01, 1.99], [7.12, 3.26, 3.77], [7.01, 2.88, 9.16], [6.14, 2.85, 6.32], [3.22, 9.91, 3.58], [3.73, 0.66, 5.95], [9.76, 3.61, 8.57], [9.37, 1.61, 0.19], [5.01, 0.93, 0.23], [1.71, 5.02, 4.11], [4.81, 8.17, 8.93], [5.26, 3.69, 0.87], [9.35, 6.48, 8.93], [3.45, 8.54, 0.88], [4.77, 1.82, 3.37], [4.9, 5.12, 8.04]], "O": [[1.63, 2.02, 9.61], [2.01, 7.97, 5.39], [9.86, 6.76, 1.65], [0.61, 5.95, 6.53], [2.25, 0.55, 1.08], [7.18, 10.15, 9.68], [4.93, 7.93, 6.08], [6.04, 5.63, 5.3], [0.39, 4.36, 1.11], [7.3, 7.94, 7.9], [9.87, 7.29, 4.18], [2.19, 4.27, 8.88], [2.85, 7.14, 7.62], [9.28, 2.19, 5.08], [7.63, 5.3, 7.68], [9.68, 9.13, 9.9], [9.07, 4.65, 5.68], [6.66, 6.31, 9.92], [2.41, 3.17, 1.61], [8.96, 0.6, 7.61], [3.1, 3.98, 6.42], [5.37, 6.42, 1.74], [8.27, 4.26, 0.68], [9.1, 9.4, 2.78], [8.49, 9.55, 5.65], [0.89, 0.17, 5.86], [4.14, 7.18, 3.98], [6.94, 0.61, 4.53], [2.72, 10.14, 8.57], [6.21, 0.25, 7.25], [1.35, 2.2, 7.12], [0.16, 1.83, 2.51], [7.64, 5.98, 2.12]], "Si": [[3.5, 1.12, 4.29], [6.35, 0.03, 0.86], [5.52, 2.51, 9.95], [6.66, 7.35, 2.3], [0.04, 7.83, 9.16], [1.01, 3.03, 8.49], [2.66, 9.55, 2.04], [7.71, 6.61, 8.71], [2.11, 7.41, 1.07], [8.61, 3.07, 9.79], [2.8, 3.92, 4.83], [8.62, 3.6, 4.45], [3.67, 4.02, 7.97], [9.24, 5.21, 1.76], [1.48, 7.34, 6.75], [6.46, 1.71, 3.37], [5.61, 7.07, 4.83], [10.12, 7.98, 2.75]]}}, "density": {"method": "The volume that VASP's r²SCAN+rVV10 gave after the learned potential's quench.", "known_error": "It was 4% from the measured density (root mean square) in 45 oxide glasses and dense films.", "g_per_cm3": 3.11}, "thermal_conductivity": {"method": "Calculated by the harmonic theory of Allen and Feldman, in r²SCAN+rVV10 without spin, by our plane-wave PAW DFT code. That relaxed the cell's atoms again at its volume, to 0.003 eV/Å, and found its force constants by perturbation theory, at 500 eV and Γ. They were interpolated to 4×4×4 wavevectors, with the long-ranged forces of the Born charges. A mode's diffusivity sums its couplings to the others by the heat flux, and we gave that sum's delta function a Gaussian's standard deviation of 1.6 meV, which is four spacings of the lower half of the modes. The modes have Bose–Einstein statistics, and the structure is frozen at every temperature. Anharmonicity, the long free paths of sound waves, any electrons' heat and a film's interfaces are left out.", "known_error": "It usually reads low, and it failed its check on films. For about 55 bulk oxide glasses at room temperature, it gave a median 0.8 of the measured value, and 0.65 to 1.1 for eight in ten. About a quarter of those were measured as diffusivities, which we multiplied by our own heat capacities. For 19 oxide and nitride films the median was 0.8 too, but that range was 0.5 to 1.6, and it predicted the changes between one laboratory's films no better than assuming none. In–Zn and In–Ga–Zn oxides read 0.45 to 0.75, and no oxide of Hf or Zr could be checked. Other temperatures are nearly unchecked, and the cold values can be much lower still, as Si₃N₄'s was at 100 K.", "cautions": ["Some of these results are doubtful; see the notes after them."], "at_300_k_w_per_m_k": 1.37, "along_x_y_and_z_at_300_k_w_per_m_k": [1.44, 1.35, 1.33], "by_temperature_w_per_m_k": {"100 K": 0.518, "150 K": 0.828, "200 K": 1.07, "250 K": 1.24, "300 K": 1.37, "400 K": 1.55, "500 K": 1.65, "600 K": 1.71}, "notes_on_the_results": {"cautions": ["In this cell, halving or doubling the Gaussian changes the value at 100 K by 12%."]}}, "dielectric_response": {"method": "Perturbation theory in r²SCAN+rVV10 by our DFT code, on a shifted 2×2×2 mesh, with the ions' part from the harmonic modes at Γ. One soft mode can dominate that part in a cell.", "known_error": "These weren't themselves checked against measurements. In 356 oxide cells both constants were a median 2% above those of a method in VASP, whose static constant erred by about 25% against measured oxides. That one was 1.6 to 1.8 times too high for five of nine films with much La or Zr, and only 0.4 to 0.6 of the four highest measured constants, those of Nb₂O₅, SrTa₂O₆, LaLuO₃ and a bismuth borate.", "electronic_dielectric_constant": 3.41, "static_dielectric_constant": 9.05, "mean_born_charges_e": {"Al": 2.82, "N": -2.3, "O": -1.98, "Si": 3.2}}, "run_times": ["r²SCAN+rVV10 relaxation, perturbation theory with a field and Allen–Feldman sums in our DFT code (101 atoms): 327 s on 16 vCPUs (AMD EPYC)."]}